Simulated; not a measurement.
{"formula": "Sr3Zn2Ga4", "space_group": "P-6m2", "property": "plasma frequency and Fermi velocity", "method": {"name": "r²SCAN", "program": "The DFT code and BoltzTraP2 26.3.1", "known_error": "In our tests on 28 metals, its plasma frequencies missed the measured ones by 13% in the median and were mostly too high, most of all in the magnets Fe and FeSn, at 1.7 and 2.6 times the measured."}, "notes": ["BoltzTraP2 interpolated the bands from 273 irreducible k-points. The sums over the Fermi surface are at 300 K, without spin–orbit coupling. The plasma frequency is Drude's, unscreened. All electrons are taken to have one mean free path λ, which isn't calculated. Correlations that make electrons heavier are left out."], "values": {"plasma_frequency_eV": 3.59, "rms_fermi_velocity_1e5_m_per_s": 4.89, "resistivity_times_mean_free_path_1e-16_ohm_m2": 23.2, "lowest_plasma_frequency_eV": 0.78, "highest_plasma_frequency_eV": 4.36, "resistivity_times_mean_free_path_along_best_axis_1e-16_ohm_m2": 16.1, "resistivity_times_mean_free_path_along_worst_axis_1e-16_ohm_m2": 184}, "structure": {"cell": {"a": 4.336, "c": 28.359}, "sites": [["Sr", "2g", 0, 0, 0.0837], ["Sr", "2g", 0, 0, 0.2513], ["Sr", "2g", 0, 0, 0.4154], ["Zn", "1c", "1/3", "2/3", 0], ["Zn", "1e", "2/3", "1/3", 0], ["Zn", "2h", "1/3", "2/3", 0.3334], ["Ga", "1d", "1/3", "2/3", 0.5], ["Ga", "1f", "2/3", "1/3", 0.5], ["Ga", "2h", "1/3", "2/3", 0.1662], ["Ga", "2i", "2/3", "1/3", 0.1675], ["Ga", "2i", "2/3", "1/3", 0.3331]], "relaxed_in": "r²SCAN", "starting_structure": "a calculated one from the Alexandria database"}, "ground_state": {"method": "r²SCAN", "program": "dft", "energy_above_hull_meV_per_atom": 17, "magnetic_order": "none"}, "notes_on_the_results": {"notes": ["The plasma frequency is 4.36 eV in the ab plane and 0.78 along c, with a root mean square of 3.59. On their own k-mesh, these sums have 0.53 states per eV and atom at the Fermi level.", "The resistivity times λ is 16.1 × 10⁻¹⁶ Ω m² in the ab plane and 184 along c, with a harmonic mean of 23.2."]}, "run_times": {"this_property": ["r²SCAN single point with band energies, 7 runs (18 atoms, 162 k-points): from 40 s (bands at 54 k-points) to 3.0 min (bands at 273 k-points) on 16 vCPUs (Intel Xeon), summing to 12 min.", "BoltzTraP2, band interpolation and Boltzmann transport, 4 runs (18 atoms, 16 bands): from 4 s (32 irreducible k-points) to 7 s (273 irreducible k-points) on 4 vCPUs (AMD EPYC), summing to 21 s.", "Together these used 3.3 vCPU-hours."]}}